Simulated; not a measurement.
{"formula": "Tm2ZnS4", "space_group": "Pnma", "property": "relaxed structure and ground state", "method": {"name": "vdW-DF3-opt2", "program": "VASP 6.6.1", "in_general": "The crystal is relaxed with density functional theory in VASP, a plane-wave PAW code, using vdW-DF3-opt2, a nonlocal van der Waals functional, with spin. DFT starts from a learned potential's guess (PET-MAD or PET-OMat) where that lies near the starting structure, and from the starting structure too where the guess goes far. A few collinear magnetic orders are tried wherever a moment survives, and the relaxation keeps the starting symmetry unless such an order lowers it. All this is at 0 K, for perfectly ordered crystals, without zero-point energy, spin–orbit coupling or a Hubbard U. VASP gives the energies, forces and stresses, and our own optimiser moves the atoms and the cell, with the stress corrected for the finite cutoff.", "caveats": ["Tm's empty 4f level may really lie below the conduction band, and narrow the gap.", "Holding 4f in the core can leave false steps in formation energy against La and Lu, which keep it in the valence. We haven't measured them in vdW-DF3-opt2. A frozen 4f shell overstates the lanthanides' contraction. In our r²SCAN tests against measured cells, insulators' volumes were typically 2% too large with Pr or Nd and 1 to 2% too small with Dy to Tm, against 0.5% too large with Y, La or Lu.", "Our PAW files hold the 4f electrons of Tm in the core, as those of a trivalent ion, so its 4f moments and levels are left out unless a method treats that shell by name."]}, "notes": ["Tm is calculated as trivalent, with its 4f electrons held in the core, so their moment and levels are left out."], "values": {"volume_Å3_per_atom": 22.83, "density_g_per_cm3": 5.52, "formation_energy_eV_per_atom": -1.785, "band_gap_eV": 2.24, "least_direct_gap_eV": 2.24, "magnetic_order_without_4f_moments": "none"}, "structure": {"cell": {"a": 13.253, "b": 7.718, "c": 6.251}, "sites": [["Tm", "4a", 0, 0, 0], ["Tm", "4c", 0.2347, 0.25, 0.4956], ["Zn", "4c", 0.408, 0.25, 0.91], ["S", "4c", 0.0718, 0.25, 0.7454], ["S", "4c", 0.4101, 0.25, 0.2749], ["S", "8d", 0.169, 0.5103, 0.2411]], "relaxed_in": "vdW-DF3-opt2", "starting_structure": "a measured one from the Crystallography Open Database", "before_relaxation": {"space_group": "Pnma", "cell": {"a": 13.308, "b": 7.769, "c": 6.285}, "sites": [["Tm", "4a", 0, 0, 0], ["Tm", "4c", 0.2335, 0.25, 0.4944], ["Zn", "4c", 0.4074, 0.25, 0.9141], ["S", "4c", 0.0703, 0.25, 0.745], ["S", "4c", 0.41, 0.25, 0.279], ["S", "8d", 0.1682, 0.5129, 0.2421]]}}, "measured": ["Measured at an unlisted temperature: a = 13.308 Å, b = 7.769 Å and c = 6.285 Å (Lemoine et al., Acta Crystallographica C, 1990; COD 9007748). The relaxed volume is 1.6% smaller. In the measured cell, the relaxed fractional coordinates put every atom within 0.03 Å of its measured place."], "notes_on_the_results": {"notes": ["Relaxed Tm₂ZnS₄: space group Pnma, 28 atoms in the primitive cell, 22.83 Å³ per atom, 5.52 g/cm³", "Neighbours: Tm1 has 6 S (2 at 2.67, 2 at 2.68 and 2 at 2.70 Å) [TmS₆ octahedron, angles 84 to 96°]. Tm2 has 6 S at 2.66 to 2.72 Å [TmS₆ octahedron, angles 83 to 96°]. Zn has 4 S (1 at 2.28, 2 at 2.36 and 1 at 2.38 Å) [ZnS₄ tetrahedron, angles 102 to 117°]. S1 has 1 Zn at 2.38 Å and 3 Tm (1 at 2.66 and 2 at 2.68 Å). S2 has 1 Zn at 2.28 Å and 3 Tm (2 at 2.67 and 1 at 2.70 Å). S3 has 1 Zn at 2.36 Å and 3 Tm (1 at 2.70, 1 at 2.71 and 1 at 2.72 Å). The shortest Tm–Zn distance is 3.43 Å and Tm–Tm 3.86 Å.", "Formation energy: −1.785 eV per atom, from hcp Tm (space group P6_3/mmc), hcp Zn (space group P6_3/mmc) and orthorhombic S₈ (space group Fddd).", "Holding 4f in the core can leave false steps in formation energy against La and Lu, which keep it in the valence. We haven't measured them in vdW-DF3-opt2. A frozen 4f shell overstates the lanthanides' contraction. In our r²SCAN tests against measured cells, insulators' volumes were typically 2% too large with Pr or Nd and 1 to 2% too small with Dy to Tm, against 0.5% too large with Y, La or Lu. Tm's empty 4f level may really lie below the conduction band, and narrow the gap.", "Magnetism: no moments survive from a start with parallel spins. Tm's 4f moment is left out, since its 4f electrons are held in the core.", "Band gap (vdW-DF3-opt2): 2.24 eV, direct, at Γ."]}, "run_times": {"this_calculation": ["The learned potential PET-OMat, first guess at the structure, which DFT may not use (28 atoms): 7 s on 4 vCPUs (Intel Xeon).", "VASP, vdW-DF3-opt2 single point, 2 runs (28 atoms): 2.0 min (8 k-points, spin-polarised, light settings) and 2.0 min (36 k-points) on 32 vCPUs (Intel Xeon).", "The learned potential PET-OMat, finite-difference Hessian to precondition DFT's relaxation (28 atoms): 10 s on 4 vCPUs (Intel Xeon).", "VASP, vdW-DF3-opt2 relaxation (28 atoms, 8 k-points, 3 steps): 3.7 min on 32 vCPUs (Intel Xeon).", "VASP, vdW-DF3-opt2 single point with band energies (28 atoms, 18 k-points, bands at 40 k-points): 3.9 min on 32 vCPUs (Intel Xeon).", "Together these used 6.2 vCPU-hours."]}}